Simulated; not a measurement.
{"compound": "C2H4Cl6Si2", "formula": "C2H4Cl6Si2", "g_per_mol": 296.9, "smiles": "Cl[Si](Cl)(Cl)CC[Si](Cl)(Cl)Cl", "crystal": "The start is a measured structure (Mitzel et al., 1997, doi:10.1107/S0108270197005866; COD 2006514). As it's used here, it's in P2_1/c and is made of molecules, with 2 C2H4Cl6Si2 in a primitive cell.", "method": "Plane-wave PAW DFT in VASP 6.6.1, at 520 eV, without spin–orbit coupling. rev-vdW-DF2 relaxed the crystal, with its cell and in its starting symmetry unless a mode at Γ proved clearly unstable, and the free molecule. r²SCAN-D4, r²SCAN+rVV10 and, in all but the dearest crystals, PBE0-D4 are single points on those structures. The compound is taken to stay this crystal and to evaporate whole: melting, other crystal forms, the loss of a ligand and decomposition weren't calculated, so a value doesn't show that it can be sublimed. Each molecule is in a cube that keeps it over 9 Å from its images, with a dipole correction. The crystal's k-mesh is 3×2×2 for its energies, in a primitive cell of 6.1×9.3×9.4 Å. PBE0's exact exchange is cut off at 7 Å in both phases. No larger or smaller molecule was tried in the vapour. Every method shares rev-vdW-DF2's harmonic vibrations. The crystal has no thermal expansion or disorder, which overstates the entropy of sublimation and the pressure. The gas is ideal, with one conformer and any mirror image. Above its melting point the real pressure is the liquid's, which is lower. The vibrations come from finite differences, of 0.015 Å in the gas and 0.015 Å in the crystal, in a cell of 56 atoms at one k-point, with Phonopy and no dipole–dipole correction. Imaginary modes count as real, and none as under 8 cm⁻¹. By our own approximation, each group that can turn has a weak further spring, so that its entropy tends to a free rotor's and doesn't grow without limit.", "known_errors": ["In a check against measurements, rev-vdW-DF2 met our marks for enthalpies and temperatures, but missed our mark for changes between like compounds. They're mostly halides, carbonyls, cyclopentadienyls and β-diketonates, with no amide or alkoxide. Some vibrations, single points and gases' shapes were redone after its first scores.", "On 69 measured crystals the enthalpy's mean error was 13% in rev-vdW-DF2, 13% in r²SCAN-D4, 19% in r²SCAN+rVV10 and 11% in PBE0-D4, with biases of +8%, +3%, +17% and +3%. Part of that is the measurements', as two of one compound differ by 13% on average, in the 39 that have several. In rev-vdW-DF2 the change between 92 like pairs was off by 14 kJ/mol (81% of its mean size), with the right sign in 40 of the 53 changes of 10 kJ/mol or more.", "On 29, the kelvins at which a measured pressure is reached were off by 8%, 12%, 8% and 12%, in that order of methods, and the pressures by a mean 1.0, 1.6, 1.0 and 1.7 powers of ten. For the 16 metal-organics, hypothetical packings included, log10 of the calculated pressure over the measured one averaged +1.2, +1.9, +0.1 and +2.4, and 9 M(acac)3's entropies of sublimation were 12 to 20% too high, which r²SCAN+rVV10's high enthalpies offset.", "Hypothetical packings were off by 24% in 25 enthalpies and 15% in 6 temperatures, in rev-vdW-DF2. The worst temperature, ZrBr4's, was off by -44%.", "A second DFT program, our DFT code, repeated 44 early crystals' static energies on the same structures. It differed by a mean 1.5% in r²SCAN+rVV10, but was always lower in rev-vdW-DF2: by 4 to 7% for compounds with carbon, and by up to 18% for halides.", "In small crystals, 680 eV (six tested) or finer grids (five) moved the static energies by 0.6% at most. Another 3 Å on the least vacuum and the mesh's least repeat (eleven) moved them by up to 0.3%, or 2% in SbI3. A larger cell for the vibrations moved six crystals' entropies by up to 1.6%, and their lowest optical modes by up to 7%, but in 39 whose first cell had forces of over 0.04 eV/Å it moved the entropy by up to 6%, and in 17 of those a low mode by 10 to 58%. ", "For a random 30 early molecules of over 35 atoms, a longer search of the gas's shapes, from another seed, gained at most 0.6 kJ/mol (0.3% of the static energy). "], "spin": {"net_unpaired_electrons": "0", "about": "No other spin of the crystal's own molecule was calculated."}, "sublimation": [{"change": "C2H4Cl6Si2, crystal → C2H4Cl6Si2, gas", "static_energy_kJ_per_mol": {"rev-vdW-DF2": 89.4, "r²SCAN-D4": 77.9, "r²SCAN+rVV10": 87.2, "PBE0-D4": 88.3, "range": "11.5 kJ/mol, 13% of their mean size"}, "enthalpy_at_298_K_kJ_per_mol": {"rev-vdW-DF2": 84.9, "r²SCAN-D4": 73.5, "r²SCAN+rVV10": 82.8, "PBE0-D4": 83.9, "range": "11.4 kJ/mol, 14% of their mean size"}, "entropy_at_298_K_and_1_bar_J_per_mol_K": 205, "zero_point_change_kJ_per_mol": -1.6}], "vapour_pressure_over_the_crystal": {"°C": [0, 25, 50, 100], "log10_Pa": {"r²SCAN-D4": [1.6, 2.8, 5.4], "r²SCAN+rVV10": [-0.1, 1.2, 2.3, 4.1], "PBE0-D4": [-0.4, 1.0, 2.1, 3.9]}, "K_at_which_it_is_133_Pa_(1_Torr)": {"rev-vdW-DF2": 327, "r²SCAN-D4": 283, "r²SCAN+rVV10": 319, "PBE0-D4": 323, "range": "44 K, 14% of their mean size"}}, "parts_of_the_first_static_energy_kJ_per_mol": {"parting_the_rigid_molecules_in_rev-vdW-DF2": 90.4, "their_relaxing_in_the_gas_in_rev-vdW-DF2": -1.0, "the_D4_term_of_r²SCAN-D4": 53.2, "the_D4_term_of_PBE0-D4": 101.7}, "in_rev-vdW-DF2": {"mean_bonds_Å": {"measured": {"Si–Cl": 2.025, "Si–C": 1.847}, "relaxed_crystal": {"Si–Cl": 2.052, "Si–C": 1.866}, "gas": {"Si–Cl": 2.05, "Si–C": 1.864}}, "crystal": {"density_g_per_cm3": 1.84, "short_contacts_between_molecules_Å": {"Cl···Cl": 3.39, "Cl···Si": 4.19, "Cl···C": 3.8}, "lowest_optical_modes_at_Γ_cm-1": "35 37 40 41 45 49 50 51 54 59 60 62", "space_group": "P2_1/c", "hall_symbol": "-P 2ybc", "cell_Å_and_degrees": [6.138, 9.369, 11.024, 90.0, 122.3, 90.0], "fractional_sites": "Cl 0.3388 0.1985 0.3026; Cl 0.9032 0.3468 0.4011; Cl 0.6636 0.0964 0.1536; Si 0.6999 0.1590 0.3418; C 0.8652 0.0199 0.4838; H 0.8753 0.0610 0.5808; H 0.7369 0.9256 0.4477"}, "gas": {"C2H4Cl6Si2": {"search": "The learned potential OrbMol-v2 relaxed 16 shaken starts, with any groups turned, and no other isomer tried. DFT relaxed the shape that it has in the crystal's start, and the potential's lowest. They ended within 0.3 kJ/mol.", "dipole_D": 0.0, "symmetry_within_0.3_Å": {"symmetry_number": 2}, "lowest_modes_cm-1": "17 29 48 74 86 118 152 154 158 185 201 222", "structure_Å": "Cl 2.811 -2.250 1.496; Cl 1.833 0.705 2.689; Cl -0.260 -1.879 2.737; Cl 0.260 1.879 -2.737; Cl -2.811 2.250 -1.496; Cl -1.833 -0.705 -2.689; Si 1.227 -0.964 1.661; Si -1.227 0.964 -1.661; C 0.597 -0.485 -0.027; C -0.597 0.485 0.027; H 1.445 -0.041 -0.578; H 0.329 -1.418 -0.553; H -1.445 0.041 0.578; H -0.329 1.418 0.553"}}}, "run_times": ["r²SCAN single point on a molecule, to choose its spin, in VASP (14 atoms): 33 s on 16 vCPUs (AMD EPYC).", "rev-vdW-DF2 relaxation of a crystal and its cell in VASP (28 atoms): 112 s on 16 vCPUs (AMD EPYC).", "rev-vdW-DF2 force constants of a crystal by finite differences in VASP (56 atoms): 662 s on 16 vCPUs (AMD EPYC).", "phonons and free energies from the force constants, in Phonopy (28 atoms): 3 s on 4 vCPUs (AMD EPYC).", "single points on a crystal, up to r²SCAN+rVV10, in VASP (28 atoms): 88 s on 16 vCPUs (Intel Xeon).", "single points on a crystal, up to PBE0, in VASP (28 atoms): 340 s on 16 vCPUs (Intel Xeon).", "rev-vdW-DF2 single point on a molecule in its crystal's shape, in VASP (14 atoms): 54 s on 16 vCPUs (AMD EPYC).", "a search of a molecule's shapes, with the learned potential OrbMol-v2 (14 atoms): 18 s on 8 vCPUs (AMD EPYC).", "rev-vdW-DF2 relaxation of a molecule in VASP, 2 runs (14 atoms): 128 to 135 s each on 16 vCPUs (AMD EPYC, Intel Xeon).", "rev-vdW-DF2 force constants of a molecule by finite differences in VASP (14 atoms): 749 s on 16 vCPUs (AMD EPYC).", "single points on a molecule, up to r²SCAN+rVV10, in VASP (14 atoms): 447 s on 16 vCPUs (Intel Xeon).", "single points on a molecule, up to PBE0, in VASP (14 atoms): 147 s on 16 vCPUs (AMD EPYC)."]}